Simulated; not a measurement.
{"formula": "K4Np3MoO12", "space_group": "C2/m", "property": "relaxed structure and formation energy", "method": {"name": "r²SCAN+U (U = 1 eV on Np and 2.7 eV on Mo)", "program": "dft", "known_error": "On 18 oxides and halides of Np and Pu in our tests, each left out of the fit of its elements' energies, it missed measured formation enthalpies by 0.04 eV per atom on average, but, partly against estimated enthalpies, it put some halides 0.05 to 0.27 too low."}, "notes": ["A learned potential took the relaxation's first steps, and DFT finished it. No distortion of lower symmetry was looked for, except any that an order of spins or orbitals brings, so the crystal may be unstable against one.", "The values with spin–orbit coupling rest on a further run, with no atom moved and the spins started along c. All the others leave it out.", "The hull is built from a list of measured and predicted phases of these elements, in the same method. Most of those were relaxed by a learned potential and then loosely by DFT, which in a few left the potential's cell as it was.", "The energies of the metals with a U, and of O₂, F₂ and Cl₂, each have a shift that is fitted to measured formation enthalpies.", "A label such as K1 counts that element's sites, in the structure's order.", "The formation energy is relative to bcc K, Np's fitted energy, Mo's fitted energy and O₂'s fitted energy.", "Our list of phases has no other structure of this formula, so none was compared.", "The moments on neptunium are the spins alone, without the orbital moment, which opposes the spin and is usually as large or larger. The real moments on neptunium, and their order, may be quite different, or they may vanish.", "Neptunium has no stable isotope, so this crystal is radioactive.", "The formation energy isn't corrected for spin–orbit coupling.", "The gap in r²SCAN+U may be too narrow, but a U on Mo or W can also open a gap in a crystal that is really a metal.", "r²SCAN+U can choose the wrong magnetic order, or give one to a crystal that really has none.", "With a U, an order of the d orbitals can distort a crystal far more than it really does."], "caution": "Some of these results are doubtful; see the notes after them.", "structure": {"cell": {"a": 11.863, "b": 8.43, "c": 8.394, "beta": 134.79}, "sites": [["K", "4e", 0.25, 0.25, 0], ["K", "4f", 0.25, 0.25, 0.5], ["Np", "2a", 0, 0, 0], ["Np", "2b", 0, 0.5, 0], ["Np", "2c", 0, 0, 0.5], ["Mo", "2d", 0, 0.5, 0.5], ["O", "4g", 0, 0.2396, 0], ["O", "4h", 0, 0.243, 0.5], ["O", "4i", 0.0065, 0, 0.7552], ["O", "4i", 0.2418, 0, 0.7335], ["O", "4i", 0.2437, 0, 0.2476], ["O", "4i", 0.4969, 0, 0.2382]], "relaxed_in": "r²SCAN+U (U = 1 eV on Np and 2.7 eV on Mo)", "before_relaxation": {"source": "a calculated one from the Alexandria database", "space_group": "Im-3m", "cell": {"a": 8.482}, "sites": [["K", "8c", 0.25, 0.25, 0.25], ["Np", "6b", 0, 0.5, 0.5], ["Mo", "2a", 0, 0, 0], ["O", "12d", 0.25, 0, 0.5], ["O", "12e", 0.2584, 0, 0]]}}, "values": {"formation_energy_eV_per_atom": -2.68, "energy_above_hull_meV_per_atom": 123, "band_gap_eV": 1.33, "density_g_per_cm3": 6.44, "volume_Å3_per_atom": 14.89, "magnetic_order": "ferrimagnetic", "kind_of_order_is_decided_in_this_method": true, "net_moment_μB_per_formula_unit": 5.0, "band_gap_with_spin_orbit_eV": 1.0, "dimensions_of_bonding": 3, "is_polar": false, "nearest_neighbours_Å": {"Np–O": 2.02, "Mo–O": 2.16, "K–O": 2.93}, "neighbours": {"K1 and K2": "12 O at 2.93 to 3.02 Å [KO₁₂ cuboctahedron]", "Np1 and Np3": "6 O at 2.02 to 2.11 Å [NpO₆ octahedron]", "Np2": "6 O (2 at 2.03, 2 at 2.18 and 2 at 2.19 Å) [NpO₆ octahedron]", "Mo": "6 O (2 at 2.16 and 4 at 2.17 Å) [MoO₆ octahedron]", "O1, O3 and O4": "2 Np at 2.02 to 2.19 Å (176 to 180° apart) and 4 K at 2.93 to 3.02 Å", "O2, O5 and O6": "1 Np at 2.03 to 2.05 Å, 1 Mo at 2.16 to 2.17 Å and 4 K at 2.95 to 3.00 Å"}, "shortest_distances_of_other_pairs_Å": {"K–Np": 3.64, "K–Mo": 3.64}, "lowest_mixture_of_other_formulas": [{"formula": "K2MoO4", "space_group": "C2/m", "share_of_atoms": 0.35, "formation_energy_eV_per_atom": -2.199, "structure_is_from": "the Materials Project"}, {"formula": "K2NpO4", "space_group": "I4/mmm", "share_of_atoms": 0.35, "formation_energy_eV_per_atom": -2.67, "structure_is_from": "the Materials Project"}, {"formula": "NpO2", "space_group": "Fm-3m", "share_of_atoms": 0.3, "formation_energy_eV_per_atom": -3.662, "structure_is_from": "the Materials Project"}], "energy_above_that_mixture_meV_per_atom": 123}, "notes_on_the_results": {"notes": ["The crystal's relaxation began in space group Im-3m with 20 atoms in the primitive cell, and didn't keep that symmetry.", "Through its 6 O, each Np shares corners with 4 Np (Np–O–Np 176 to 180°) and 2 Mo. Through its 6 O, Mo shares corners with 6 Np. That count leaves out K.", "Occupations of the f and d shells' natural orbitals, out of 1 for each spin, with U = 2.7 eV on Mo and 1 eV on Np: Np2, majority 0.99, 0.98, 0.34, 0.24, 0.23, 0.10, 0.09 and minority 0.22, 0.15 × 2, 0.08 × 2, 0.05, 0.00; Np1, majority 1.00, 0.39, 0.33, 0.32, 0.20, 0.19, 0.13 and minority 0.28, 0.25, 0.21, 0.14, 0.12, 0.11, 0.00; Np3, majority 1.00, 0.36, 0.35, 0.32, 0.14 × 2, 0.12 and minority 0.28, 0.25, 0.24, 0.19, 0.17, 0.12, 0.00; Mo, majority 0.96, 0.95 × 2, 0.30, 0.29 and minority 0.26, 0.25, 0.11, 0.10 × 2. These 5f orbitals are found without spin–orbit coupling, which would mix them, so the real states are combinations of them.", "The electrons with a U may settle in several states, and this is the lowest that a search found in this cell. The orbitals with a U have less symmetry than the starting structure, and the atoms were free to follow.", "Whether the band gap is direct is left open, since the calculated cell is nearly 4 copies of a smaller one, whose bands it folds together."]}, "run_times": {"relaxation_and_ground_state": ["The learned potential PET-OMat, first guess at the structure, which DFT may not use (20 atoms): 10 s on 4 vCPUs (AMD EPYC).", "r²SCAN+U single point, 5 runs (20 atoms): from 51 s to 1.9 min (both of those: 32 k-points, spin-polarised) on 4 vCPUs (Intel Xeon), summing to 5.7 min.", "r²SCAN+U single point, 42 runs (spin-polarised): from 11 s (20 atoms, 3×3×3 k-mesh, light settings) to 2.0 min (20 atoms, 48 k-points) on 16 vCPUs (Intel Xeon), summing to 32 min.", "r²SCAN+U search for the lowest filling of the orbitals, 3 runs (20 atoms, 2×2×2 k-mesh, spin-polarised, light settings): 4.0 to 17 min each on 4 vCPUs (Intel Xeon), summing to 34 min.", "r²SCAN+U relaxation, 13 runs: from 1.8 min (20 atoms, 5×5×5 k-mesh, 6 steps) to 73 min (20 atoms, 48 k-points, spin-polarised, 20 steps) on 16 vCPUs, summing to 3.0 h.", "r²SCAN+U relaxation (20 atoms, 180 k-points, spin-polarised, 2 steps): 8.7 min on 32 vCPUs (Intel Xeon).", "r²SCAN+U relaxation, with its SCF unconverged, 3 runs (20 atoms): from 2.4 min (48 k-points, 1 step) to 9.4 min (180 k-points, spin-polarised) on 16 vCPUs (Intel Xeon), summing to 21 min.", "r²SCAN+U single point with band energies, 4 runs (20 atoms, spin-polarised): from 45 s (3×3×3 k-mesh, bands at 14 k-points) to 2.6 min (180 k-points, bands at 74 k-points) on 16 vCPUs (Intel Xeon), summing to 7.3 min.", "r²SCAN+U+SOC single point with band energies, 2 runs (20 atoms, 3×3×3 k-mesh): 4.4 min (bands at 14 k-points) and 43 min (with a search for the band edges over many further k-points) on 16 vCPUs (Intel Xeon).", "Together these used 84 vCPU-hours."]}}